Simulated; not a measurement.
{"formula": "FePd", "space_group": "Pmma", "property": "plasma frequency and Fermi velocity", "method": {"name": "r²SCAN", "program": "The DFT code and BoltzTraP2 26.3.1", "known_error": "In our tests on 28 metals, its plasma frequencies missed the measured ones by 13% in the median and were mostly too high, most of all in the magnets Fe and FeSn, at 1.7 and 2.6 times the measured."}, "notes": ["BoltzTraP2 interpolated the bands from 1504 irreducible k-points. The sums over the Fermi surface are at 300 K, without spin–orbit coupling. The plasma frequency is Drude's, unscreened. All electrons are taken to have one mean free path λ, which isn't calculated. Correlations that make electrons heavier are left out.", "These are the figures of the magnetic order that is given, and can change much with that order.", "The remaining notes are on the crystal's structure and ground state.", "r²SCAN puts the magnetic metals Cr, Fe and Co too low in energy beside many of their compounds, so one that has been made can seem unstable, most of all where that element is among its competing phases.", "r²SCAN can give a metal moments that are too large, or that the real one lacks, and can choose the wrong order."], "caution": "The crystal's structure or ground state is in some doubt; see the notes after the results.", "values": {"plasma_frequency_eV": 6.38, "rms_fermi_velocity_1e5_m_per_s": 5.93, "resistivity_times_mean_free_path_1e-16_ohm_m2": 9.14, "lowest_plasma_frequency_eV": 6.11, "highest_plasma_frequency_eV": 6.81, "resistivity_times_mean_free_path_along_best_axis_1e-16_ohm_m2": 6.72, "resistivity_times_mean_free_path_along_worst_axis_1e-16_ohm_m2": 12.0, "spin_polarisation_of_current_percent": 56}, "structure": {"cell": {"a": 4.454, "b": 2.684, "c": 4.614}, "sites": [["Fe", "2e", 0.25, 0, 0.1856], ["Pd", "2f", 0.25, 0.5, 0.6884]], "relaxed_in": "r²SCAN", "starting_structure": "a calculated one from the Alexandria database"}, "ground_state": {"method": "r²SCAN", "program": "dft", "energy_above_hull_meV_per_atom": 44, "magnetic_order": "ferromagnetic"}, "notes_on_the_results": {"notes": ["The plasma frequency is 6.81 eV along b, 6.20 along c and 6.11 along a, with a root mean square of 6.38.", "The resistivity times λ is 6.72 × 10⁻¹⁶ Ω m² along b, 10.4 along c and 12.0 along a, with a harmonic mean of 9.14.", "The mean plasma frequency is 5.63 eV for the majority spin and 3.00 eV for the minority spin, which add in squares. In these sums the two spins have 0.13 and 0.49 states per eV and atom, with root-mean-square velocities of 11.5 and 3.12 × 10⁵ m/s. With one relaxation time, the current's spin polarisation is 56%, in favour of the majority spin.", "The remaining notes are on the crystal's structure and ground state.", "Another structure of this formula, one from the Materials Project in space group P4/mmm, lies 37 meV per atom below the crystal."]}, "run_times": {"this_property": ["r²SCAN single point with band energies, 6 runs (4 atoms, 3,872 k-points, spin-polarised): from 16 s (bands at 236 k-points) to 22 s (bands at 320 k-points) on 16 vCPUs (AMD EPYC), summing to 2.0 min.", "BoltzTraP2, band interpolation and Boltzmann transport, 3 runs (4 atoms, 12 bands): from 30 s (585 irreducible k-points) to 35 s (1,504 irreducible k-points) on 4 vCPUs (AMD EPYC), summing to 97 s.", "Together these used 38 vCPU-minutes."]}}